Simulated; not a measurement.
{"formula": "Y2ZrIr2", "space_group": "Immm", "property": "Mössbauer parameters", "of": {"nucleus": "193Ir"}, "method": {"name": "r²SCAN", "program": "dft", "known_error": "These runs use's own PAW data, which differ from the ground state's."}, "notes": ["Spin–orbit coupling is left out, which can move the gradients at and beside Ir. In our tests it moved some heavy elements' by next to nothing, and Bi's in Bi₂Se₃ by over half."], "structure": {"cell": {"a": 4.154, "b": 5.92, "c": 9.031}, "sites": [["Y", "4i", 0, 0, 0.2962], ["Zr", "2b", 0, 0.5, 0.5], ["Ir", "4g", 0, 0.2802, 0]], "relaxed_in": "r²SCAN", "starting_structure": "a calculated one from the Alexandria database"}, "values": {"sites": {"Ir": {"isomer_shift_mm_per_s": 2.16, "quadrupole_splitting_mm_per_s": 2.77, "Vzz_1e21_V_per_m2": 17.5, "asymmetry": 0.39, "Vzz_axis": "along a"}}}, "ground_state": {"method": "r²SCAN", "program": "dft", "energy_above_hull_meV_per_atom": 48, "magnetic_order": "none"}, "notes_on_the_results": {"notes": ["The parameters are for atoms at rest. Velocities are for the γ ray of 73 keV. The splitting has the sign of eQVzz, for the ground level's tabulated quadrupole moment Q of +751 mb (Stone, IAEA, INDC(NDS)-0833, 2021).", "By Löwdin's projections in the DFT code, Ir's d orbitals hold 8.08 electrons, and dxy + dx²−y² − (dxz + dyz)/2 − dz² is −0.07, with z along the axis of Vzz. These counts move charge from anions to cations, so they compare only between sites with like neighbours, and to about 0.03 electron. A positive imbalance makes Vzz more positive, but uneven p orbitals, which aren't counted, often outweigh it.", "The isomer shift is against Ir metal, from the density at the nucleus by a straight line that is fitted to the measured shifts of 7 sites. So few sites make the known error itself unsure, and five of them are complex ions, which we calculated in salts of our own choice."]}, "run_times": {"this_property": ["r²SCAN single point with electric field gradients (5 atoms, 3,600 k-points): 59 s on 4 vCPUs (Intel Xeon).", "r²SCAN single point with electric field gradients on a coarser k-mesh as a check (5 atoms, 1,728 k-points): 44 s on 4 vCPUs (Intel Xeon).", "r²SCAN single point (5 atoms, 864 k-points): 19 s on 4 vCPUs (AMD EPYC).", "Together these used 8.1 vCPU-minutes."]}}